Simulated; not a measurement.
{"step": "O–H → H on another O, sought towards the channel's middle, in a cell of charge +1", "site": "one of the stack's own O atoms", "place": "2.1 Å into the amorphous Al₂O₃ from interface 2, amorphous InGaZn₄O₇ over amorphous Al₂O₃", "stack": "amorphous Al₂O₃ on amorphous InGaZn₄O₇", "series": ["a proton's hop in amorphous Al₂O₃, towards the channel's middle, in a stack of amorphous Al₂O₃ on amorphous InGaZn₄O₇, by its depth at interface 2, amorphous InGaZn₄O₇ over amorphous Al₂O₃"], "model": "The clean cell has 273 atoms and is 11.0 × 11.0 Å in the plane. It repeats 14 Å of amorphous InGaZn₄O₇ and 11 Å of amorphous Al₂O₃, with no vacuum. The periodic stack has 14 Å of amorphous InGaZn₄O₇ and 11 Å of amorphous Al₂O₃, with two abrupt interfaces and no hydrogen. Both glasses were melted and quenched together, with walls to keep their cations from mixing, on the learned potential NEP89, and then annealed on the learned potential PET-MAD, while a restraint kept the layers from polarising along the normal. This one was chosen from 10 that r²SCAN relaxed, by their energies, gaps, built-in fields and odd coordinations. r²SCAN aged it by keeping whichever of 490 local disturbances lowered it, and relaxed its atoms and its period at a fixed area. The disorder of so small a cell leaves a built-in field of about 0.6 V/nm in the amorphous Al₂O₃, in r²SCAN. It is one model of many possible local structures.", "method": "Plane-wave PAW DFT in our DFT code, with waves that fade out about a cutoff of 510 eV and end at 561, the one k-point (¼, ¼, ¼) and 0.01 eV of Gaussian smearing. A model of springs sketched routes for this step, with its possible partners and the sides from which they meet. A learned potential followed those, and proposed 3 routes. The meta-GGA r²SCAN took a single point at each one's top, and relaxed the ends of each, with all atoms free in a fixed lattice. It ran a climbing-image nudged elastic band of five inner images on 2 of them, and the one with about the lowest top is given, with a preference for the named bonds and for low ends. The screened hybrid HSE06 then relaxed that route's ends and band again. The values in the double range-separated hybrid HISS are single points on HSE06's structures. A charge's periodic images are removed by this study's own solution of Komsa and Pasquarello's model for layered dielectrics. A band edge is the bulk's in the same functional, lined up by the potential in its layer. Every functional's start, top and end were solved with a search for lower electronic states. This is one step at one site of one model, and another mechanism can be lower. The energies have no vibrations, tunnelling or temperature.", "known_errors": "Against 10 measured activation energies of H₂'s reaction with dangling bonds and of the H's loss, with zero-point terms, HSE06 was 0.35 eV off on average (16% of their size). That missed our marks, but beat predicting no change between like cases. The others' mean misses were: HISS 0.36 eV (17%), r²SCAN 0.39 eV (18%). At the Si and Ge of a channel, its barriers counted from H₂ in the gas were on average 0.33 eV too low (21%), and its energies to free an H atom 0.48 eV too high (18%). Some of the measured barriers count from H₂ dissolved in the oxide, which could move that first error by 0.1 eV (6%) either way. Those are all in Si, SiGe, SiC or SiO₂, and no other material's, passivant's or step's energy was checked. In 162 cases drawn at random, a wider search from another seed found a top over 0.1 eV lower in r²SCAN for 11, by up to 1.05 eV (65% of its barrier). In 124 cases, VASP's r²SCAN barrier on the same structures differed by 0.01 eV on average (0.9%).", "notes": ["In r²SCAN another route's end, with the products placed otherwise, lies 0.35 eV under this one's, so the barrier from there is that much higher."], "conventions": "The reaction energy is the end's less the start's. Each is this route's own local minimum, with the reactants or the products side by side, and their lowest form can lie well under it. Atoms keep their numbers in the clean stack, but for added ones and the site's own H, which follow those, and z runs across the layers. Each near atom is given in one periodic image, so a bond may cross the cell's edge. An IAO charge is an atom's charge in our DFT code's intrinsic atomic orbitals. This thin cell's gap is wider than the bulk's, so it can hold a carrier on atoms that it would leave in a thick layer.", "bonds_in_HSE06": {"broken": ["O129–H274"], "formed": ["O109–H274"]}, "barrier_eV": {"HSE06": 0.17, "HISS": 0.23, "r²SCAN": 0.15}, "reverse_barrier_eV": {"HSE06": 0.75, "HISS": 0.82, "r²SCAN": 0.75}, "reaction_energy_eV": {"HSE06": -0.58, "HISS": -0.59, "r²SCAN": -0.6}, "agreement_of_the_functionals": {"spread_of_the_barrier": "0.08 eV, or 47% of HSE06's barrier", "all_give_the_reaction_energy_one_sign": true}, "paths": {"HSE06": {"distance_along_it_angstrom": [0.0, 0.35, 0.69, 0.98, 1.29, 1.58, 1.89], "uncorrected_energy_eV": [0.0, 0.04, 0.18, -0.12, -0.42, -0.54, -0.55], "lengths_angstrom": {"O109–H274": [1.91, 1.65, 1.28, 1.03, 0.98, 0.97, 0.97], "O129–H274": [0.99, 1.01, 1.18, 1.52, 1.85, 2.12, 2.19]}}, "r²SCAN": {"distance_along_it_angstrom": [0.0, 0.3, 0.66, 0.98, 1.27, 1.56, 1.86], "uncorrected_energy_eV": [0.0, 0.03, 0.16, -0.16, -0.44, -0.56, -0.58], "lengths_angstrom": {"O109–H274": [1.91, 1.68, 1.3, 1.03, 0.98, 0.98, 0.98], "O129–H274": [1.0, 1.01, 1.18, 1.55, 1.86, 2.13, 2.2]}}}, "hydrogen's_vibrations_in_r²SCAN": {"moving_atoms_with_all_others_held": ["H274"], "harmonic_modes_per_cm": {"start": [815, 1194, 3164], "top": ["813i", 1349, 1698], "end": [852, 1028, 3401]}, "zero_point_energy_to_add_eV": {"barrier": {"H": -0.132, "D": -0.093}, "reverse_barrier": {"H": -0.138, "D": -0.098}, "reaction_energy": {"H": 0.007, "D": 0.005}}}, "rates": {"about": "Estimates as (kT/h) exp(−barrier/kT), with any zero-point term above, and with no entropy or tunnelling. They are for atoms that already lie as at that end, so the supply of a reactant isn't in them. A barrier under 0.15 eV has none, nor has a path with no top between its ends, or an end that is held or that lies over a dip. The isotope ratio is from the harmonic partition functions of the modes above. An error of 0.1 eV is a factor of 18 at 125 °C, and of 6 at 400 °C.", "reverse at 125 °C": {"log10_per_second": {"HSE06": 5.2, "HISS": 4.3, "r²SCAN": 5.2}, "spread_in_decades": 0.9, "rate_over_that_with_D_for_every_moving_H": 3.6}, "reverse at 400 °C": {"log10_per_second": {"HSE06": 8.6, "HISS": 8.0, "r²SCAN": 8.6}, "spread_in_decades": 0.6, "rate_over_that_with_D_for_every_moving_H": 2.3}}, "electrons_in_HSE06": {"gap of amorphous InGaZn₄O₇, eV": 2.47, "start": {"iao_charges": {"H274": 0.4, "O109": -0.9, "O129": -0.73}}, "top": {"iao_charges": {"H274": 0.38, "O109": -0.84, "O129": -0.79}}, "end": {"iao_charges": {"H274": 0.39, "O109": -0.73, "O129": -0.89}}}, "ends_in_HSE06": {"start": [{"atom": "H274", "bonds_angstrom": {"O129": 0.99}}, {"atom": "O109", "bonds_angstrom": {"Al169": 1.781, "Al189": 1.804, "In20": 2.188}, "bond_angles_degrees": [114.6, 116.5, 120.9]}, {"atom": "O129", "bonds_angstrom": {"H274": 0.99, "Al156": 1.888, "Al152": 1.992, "Al169": 2.053}, "bond_angles_degrees": [86.7, 88.1, 92.1, 109.6, 120.1, 130.2]}], "end": [{"atom": "H274", "bonds_angstrom": {"O109": 0.973}}, {"atom": "O109", "bonds_angstrom": {"H274": 0.973, "Al189": 1.885, "Al169": 1.935, "In20": 2.417}, "bond_angles_degrees": [91.3, 99.5, 110.9, 115.3, 117.2, 117.3]}, {"atom": "O129", "bonds_angstrom": {"Al156": 1.779, "Al169": 1.832, "Al152": 1.852}, "bond_angles_degrees": [111.8, 119.6, 125.3]}]}, "near_atoms_in_HSE06_angstrom": {"start": {"H274": [-0.35, -0.38, -0.05], "O129": [-0.63, -0.37, -1.0], "O109": [0.87, 0.99, 0.48], "Al169": [0.88, 0.98, -1.3], "Al152": [-2.32, 0.6, -0.58], "O82": [-0.2, -2.21, 0.67], "Al156": [-0.27, -2.22, -1.05], "In20": [-0.64, 2.13, 1.59], "O135": [-1.66, 2.18, -0.42], "Al189": [2.5, 0.86, 1.25], "Zn44": [0.42, -1.49, 2.44], "O113": [-2.72, 0.21, 1.09], "O120": [-0.43, 0.24, 2.95], "O100": [0.15, 1.8, -2.6], "O205": [3.19, -0.56, 0.46], "O198": [2.63, 1.1, -1.69], "O204": [1.02, -2.6, -2.14], "O221": [-3.5, 0.36, -1.84], "O117": [3.12, 2.43, 0.78], "O67": [2.66, 0.76, 3.02], "O240": [0.35, 4.04, 1.04], "O263": [-2.3, -1.66, -3.47]}, "top, those over 0.1 Å from the start": {"H274": [0.0, 0.0, 0.0], "O109": [0.83, 0.88, 0.43], "Al169": [0.89, 0.94, -1.42]}, "end, those over 0.1 Å from the start": {"H274": [0.39, 0.0, 0.66], "O129": [-0.62, -0.33, -1.25], "O109": [0.87, 0.83, 0.48], "Al169": [0.78, 0.83, -1.46], "Al152": [-2.15, 0.53, -0.67], "Al156": [-0.3, -2.07, -1.08], "In20": [-0.85, 2.12, 1.59], "Zn44": [0.44, -1.62, 2.5], "O113": [-2.6, 0.31, 1.08], "O120": [-0.38, 0.14, 2.94]}}, "other_routes_in_r²SCAN": ["Its top lies 0.03 eV over the given one's."], "run_times": ["r²SCAN relaxation in our DFT code (273 atoms): 41 s on 16 vCPUs (AMD EPYC).", "r²SCAN single point with a search for lower states in our DFT code, 4 runs (273 to 274 atoms): 156 to 234 s each on 16 vCPUs (AMD EPYC).", "sketches of the reaction's routes from a model of springs: 5 s on 2 vCPUs (AMD EPYC).", "searches for saddles and their ends with a learned potential, and not DFT (274 atoms): 15 s on one shared H100.", "r²SCAN single point in our DFT code, 3 runs (274 atoms): 49 to 65 s each on 16 vCPUs (AMD EPYC, Intel Xeon).", "r²SCAN relaxation of a reaction's end in our DFT code, 6 runs (274 atoms): 109 to 138 s each on 16 vCPUs (AMD EPYC).", "r²SCAN elastic band in our DFT code, 2 runs (274 atoms): 782 to 870 s each on 16 vCPUs (AMD EPYC, Intel Xeon).", "HSE06 relaxation in our DFT code (273 atoms): 400 s on 16 vCPUs (AMD EPYC).", "HSE06 single point with a search for lower states in our DFT code (273 atoms): 607 s on 32 vCPUs (AMD EPYC).", "HSE06 relaxation of a reaction's end in our DFT code, 2 runs (274 atoms): 15 to 18 s each on one H100.", "HSE06 elastic band in our DFT code (274 atoms): 87 s on one H100.", "HSE06 single point with a search for lower states in our DFT code, 2 runs (274 atoms): 40 s each on one H100.", "HSE06 single point with a search for lower states in our DFT code (274 atoms): 40 s on one H200.", "HISS single point with a search for lower states in our DFT code, 2 runs (274 atoms): 60 to 70 s each on one H100.", "HISS single point with a search for lower states in our DFT code (273 atoms): 625 s on 32 vCPUs (AMD EPYC).", "HISS single point with a search for lower states in our DFT code (274 atoms): 53 s on one H200.", "r²SCAN displacements of hydrogen in our DFT code, 3 runs (274 atoms): 189 to 219 s each on 16 vCPUs (AMD EPYC)."]}